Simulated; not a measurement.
{"formula": "YbFe2Al10", "space_group": "Cmcm", "property": "relaxed structure and formation energy", "method": {"name": "r²SCAN", "program": "dft", "known_error": "On magnetic metals in our tests, it missed measured formation enthalpies by 0.08 eV per atom and volumes by 2% on average."}, "notes": ["A learned potential took the relaxation's first steps, and DFT finished it. No distortion of lower symmetry was looked for, except any that an order of spins or orbitals brings, so the crystal may be unstable against one.", "The values with spin–orbit coupling rest on a further run, with no atom moved and the spins started along c. All the others leave it out.", "The hull is built from a list of measured and predicted phases of these elements, in the same method. Most of those were relaxed by a learned potential and then loosely by DFT, which in a few left the potential's cell as it was.", "In our tests the cohesive energies of 22 transition metals missed by 0.4 eV per atom on average, and a compound carries its elements' errors in proportion.", "The states at the Fermi level are averaged over about 0.1 eV.", "A label such as Al1 counts that element's sites, in the structure's order.", "The formation energy is relative to fcc Yb, ferromagnetic bcc Fe and fcc Al.", "Our list of phases has no other structure of this formula, so none was compared.", "r²SCAN binds trivalent Yb too weakly, by about 0.6 eV for each Yb atom beyond its usual error, and divalent YbCl₂ by 0.4, in our tests against measurement. It also puts Yb's filled 4f levels too high, which narrows the gap of a compound of divalent Yb or closes it. r²SCAN puts the magnetic metals Cr, Fe and Co too low in energy beside many of their compounds, so one that has been made can seem unstable, most of all where that element is among its competing phases. In our tests, the formation energies of CoSb, Co₂P, Zr₂Co, HfCo₂, FeGe, FeSi and Cr₃Si lay about 0.1 to 0.2 eV per atom above measured ones, but those of Pt's alloys with Cr or Fe (CrPt₃, FePt, FePt₃ and Fe₃Pt) lay about as far below.", "r²SCAN can give a metal moments that are too large, or that the real one lacks, and can choose the wrong order."], "caution": "Some of these results are doubtful; see the notes after them.", "values": {"formation_energy_eV_per_atom": -0.28, "energy_above_hull_meV_per_atom": 0, "cohesive_energy_eV_per_atom": 3.92, "band_gap_eV": 0.0, "states_at_fermi_level_per_eV_per_atom": 0.38, "unenhanced_sommerfeld_coefficient_mJ_per_K2_per_mol_of_atoms": 0.9, "density_g_per_cm3": 4.62, "volume_Å3_per_atom": 15.32, "magnetic_order": "antiferromagnetic", "kind_of_order_is_decided_in_this_method": false, "net_moment_μB_per_formula_unit": 0.0, "formation_energy_with_spin_orbit_eV_per_atom": -0.284, "band_gap_with_spin_orbit_eV": 0.0, "states_at_fermi_level_with_spin_orbit_per_eV_per_atom": 0.54, "dimensions_of_bonding": 3, "is_polar": false, "nearest_neighbours_Å": {"Fe–Al": 2.49, "Al–Al": 2.54, "Yb–Al": 3.07}, "neighbours": {"Yb": "14 Al at 3.07 to 3.24 Å and 4 Fe at 3.40 Å", "Fe": "10 Al at 2.49 to 2.69 Å and 2 Yb at 3.40 Å [icosahedron]", "Al1": "2 Fe at 2.54 Å, 8 Al at 2.67 to 2.78 Å and 2 Yb at 3.24 Å [distorted icosahedron]", "Al2": "8 Al at 2.54 to 2.90 Å, 2 Fe at 2.55 Å and 2 Yb at 3.10 and 3.14 Å [distorted icosahedron]", "Al3": "8 Al at 2.54 to 2.97 Å, 2 Fe at 2.58 Å and 1 Yb at 3.13 Å", "Al4": "9 Al at 2.58 to 2.97 Å, 2 Fe at 2.69 Å and 1 Yb at 3.07 Å", "Al5": "2 Fe at 2.49 Å, 8 Al at 2.58 to 2.79 Å and 1 Yb at 3.14 Å"}, "lowest_mixture_of_other_formulas": [{"formula": "Fe4Al13", "space_group": "C2/m", "share_of_atoms": 0.654, "formation_energy_eV_per_atom": -0.221, "structure_is_from": "the Materials Project"}, {"formula": "YbAl4", "space_group": "Imma", "share_of_atoms": 0.192, "formation_energy_eV_per_atom": -0.311, "structure_is_by_analogy": true}, {"formula": "YbAl3", "space_group": "Pm-3m", "share_of_atoms": 0.154, "formation_energy_eV_per_atom": -0.387, "structure_is_from": "the Materials Project"}], "energy_above_that_mixture_meV_per_atom": -16}, "measured": ["The measured Sommerfeld coefficient is about 35 mJ/K² per mole of formula units, at a low temperature, from the heat capacity, on a single crystal (Lv et al., arXiv:1612.03421, 2016).", "Measured: Sommerfeld coefficient 2.69 mJ/(K² mol of atoms) (roughly, at a low temperature, from the heat capacity, on a single crystal)."], "structure": {"cell": {"a": 8.851, "b": 10.118, "c": 8.897}, "sites": [["Yb", "4c", 0, 0.1216, 0.25], ["Fe", "8d", 0.25, 0.25, 0], ["Al", "8e", 0.2268, 0, 0], ["Al", "8f", 0, 0.1575, 0.5962], ["Al", "8f", 0, 0.3744, 0.0478], ["Al", "8g", 0.1527, 0.6275, 0.25], ["Al", "8g", 0.228, 0.3596, 0.25]], "relaxed_in": "r²SCAN", "before_relaxation": {"source": "a calculated one from the Materials Project", "space_group": "Cmcm", "cell": {"a": 8.951, "b": 10.165, "c": 8.984}, "sites": [["Yb", "4c", 0, 0.1225, 0.25], ["Fe", "8d", 0.25, 0.25, 0], ["Al", "8e", 0.2271, 0, 0], ["Al", "8f", 0, 0.158, 0.5966], ["Al", "8f", 0, 0.3745, 0.0467], ["Al", "8g", 0.1527, 0.6271, 0.25], ["Al", "8g", 0.2267, 0.3589, 0.25]]}}, "notes_on_the_results": {"notes": ["The relaxed crystal is itself among the listed phases, one from the Materials Project, and the Materials Project or the COD lists a sample in its space group.", "The magnetic order is undecided, since the lowest states are too close to rank with confidence.", "Spin–orbit coupling's change in the states at the Fermi level is so large that it may come from a sharp peak in the density of states, and is then unreliable."]}, "run_times": {"relaxation_and_ground_state": ["The learned potential PET-OMat, first guess at the structure, which DFT may not use (26 atoms): 14 s on 4 vCPUs (AMD EPYC).", "r²SCAN single point (26 atoms, 32 k-points, spin-polarised): 1.8 min on 4 vCPUs (AMD EPYC).", "r²SCAN single point, 26 runs: from 13 s (26 atoms, 128 k-points, light settings) to 13 min (52 atoms, 128 k-points, spin-polarised) on 16 vCPUs (AMD EPYC), summing to 68 min.", "r²SCAN single point (52 atoms, 64 k-points, spin-polarised, light settings): 12 min on 32 vCPUs (AMD EPYC).", "r²SCAN relaxation, 5 runs (spin-polarised): from 4.3 min (26 atoms, 108 k-points, 7 steps) to 22 min (52 atoms, 64 k-points, 5 steps) on 16 vCPUs (AMD EPYC), summing to 46 min.", "r²SCAN single point, with its SCF unconverged (52 atoms, 64 k-points, spin-polarised, light settings): 19 min on 16 vCPUs (AMD EPYC).", "r²SCAN single point with band energies (52 atoms, 128 k-points, bands at 63 k-points, spin-polarised): 6.2 min on 16 vCPUs (AMD EPYC).", "r²SCAN single point with density of states (52 atoms, 36 k-points, 288-point k-mesh for the density of states, spin-polarised): 3.6 min on 16 vCPUs (AMD EPYC).", "r²SCAN+SOC single point with density of states (52 atoms, 36 k-points, 288-point k-mesh for the density of states): 58 min on 16 vCPUs (AMD EPYC).", "Together these used 60 vCPU-hours."]}}